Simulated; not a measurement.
{"subject": "a clean grain boundary", "material": "Al (fcc)", "boundary": "Σ15 (5-12)[11-2] symmetric tilt boundary", "method": "Plane-wave PAW DFT in our DFT code, at 0 K, without vibrations or spin–orbit coupling. The cell is a periodic bicrystal of 76 atoms, with two equivalent boundaries about 14 Å apart. r²SCAN relaxed its atoms (to 0.01 eV/Å, from a shaken start in place of the program's test for saddles) and its third vector, with the other two held at r²SCAN's bulk lattice. The boundary's energy is the bicrystal's excess over the perfect crystal, on the same k-points in the plane. The work of separation is the energy to part one boundary into two faces in the same repeat, so it has no plastic work and no larger reconstruction. The faces are as the cut leaves them, and may keep part of the boundary. r²SCAN relaxed the faces on a coarser mesh, and their energy is on the bicrystal's. The values in PBEsol and RPBE are single points on r²SCAN's structures, scaled evenly to each method's own bulk volume. The bicrystal's mesh has 80 k-points, a Gaussian smearing of 0.15 eV is extrapolated to none, and the smooth cutoff's middle is 450 eV in r²SCAN, 450 eV in PBEsol and 450 eV in RPBE. The search for lower electronic states was on for these energies.", "search": "Potentials only proposed the structures. 764 trials, many with annealing, varied the grains' slide and the boundary's number of atoms, in repeats of up to 2 coincidence cells. Most ran on the learned potential NEP89, and the learned potential PET-MAD ranked the best. The first two searches, which were independent, ended on the same energy. r²SCAN relaxed 5 candidates, and this is the lowest that ended soundly, or the simplest within 0.003 J/m² plus 0.7% of it. The cut is the weakest that the potential found among 55 flat and wavy ones, with the two weakest compared in r²SCAN.", "lab_check": "This sort missed its lab check, of clean boundaries in metals. The median of three of our higher-energy boundaries stood for a polycrystal. The energies were measured hot, and ours are at 0 K. Works of separation are unchecked.", "our_tests": "These are of samples from all our crystals. Of 62 boundaries searched again, about three times as long and from other seeds, 4 fell by 3 to 5% in energy and no other by over 1%. In 30, grains 1.7 times as thick changed the energy by 1.3% on average (at most 6.5%), and the excess volume by 0.03 Å (10% of its mean). Relaxing 13 again, with no symmetry and the program's own tolerances and test for saddles, left 12 within 0.5%, while one grain of the other transformed. On six, VASP's r²SCAN was within 3% of our DFT code's in the work of separation, and in the energy within 4%, or 0.003 J/m² for a twin of 0.02.", "geometry": {"relation": "The upper grain is the lower one turned by 180° about the boundary's normal.", "disorientation_deg": 48.2, "lower_grain's_directions": {"x": "[11-2]", "y": "[021]"}, "r²SCAN_lattice_constants_A": [3.995, 3.995, 3.995], "in_series": ["symmetric tilt about [11-2], at 78.5° (the tilt angle, which is 0° on (1-10))"]}, "boundary_energy_J_m2": {"r²SCAN": 0.623, "PBEsol": 0.528, "RPBE": 0.466}, "work_of_separation_J_m2": {"r²SCAN": 1.64, "PBEsol": 1.8, "RPBE": 1.35}, "agreement": "The methods agree on the sign of the boundary's energy, and span 25% of r²SCAN's value. The methods agree on the sign of the work of separation, and span 27% of r²SCAN's value.", "r²SCAN_form": {"about": "A bond joins atoms within 3.41 Å. An atom is disturbed if its nearest shells, of twelve or more atoms, lie, as a root mean square, over a tenth of the shortest bond from their places in either grain. A hole's radius is the distance from its middle to the nearest nucleus. Counts are for one boundary.", "excess_volume_A3_per_A2": 0.48, "repeat_in_coincidence_cells": 1, "repeat's_area_A2": 43.7, "the_boundary's_plane_is": "a mirror", "disturbed_atoms_per_nm2": 25.2, "net_bonds_missing_per_nm2": 11.4, "bonds_cut_in_separation_per_nm2": 43.5, "shortest_distances_A": {"bicrystal": {"Al–Al": 2.51}, "bulk": {"Al–Al": 2.82}}, "roomiest_hole's_radius_A": {"bicrystal": 2.41, "bulk": 2.0}}, "r²SCAN_sites": {"about": "The 12 most disturbed of the boundary's unlike sites, and then the bulk's.", "columns": ["element", "height_over_the_boundary_A", "in_each_repeat", "bonds", "shortest_bond_A", "mean_bond_A", "voronoi_volume_A3"], "rows": [["Al", 0.0, 1, 13, 2.92, 3.07, 20.0], ["Al", 0.0, 1, 11, 2.74, 2.82, 16.8], ["Al", 0.0, 1, 12, 2.86, 2.91, 17.7], ["Al", 1.25, 2, 10, 2.51, 2.76, 16.3], ["Al", 1.41, 2, 11, 2.77, 2.9, 18.2], ["Al", 1.34, 2, 11, 2.69, 2.82, 16.6], ["Al", 2.07, 2, 11, 2.73, 2.83, 16.9], ["Al", 3.16, 2, 12, 2.64, 2.86, 16.2], ["Al", 2.59, 2, 12, 2.75, 2.89, 16.9], ["Al", 2.42, 2, 12, 2.75, 2.84, 16.1], ["Al", 3.59, 2, 12, 2.67, 2.83, 15.9], ["Al", 3.82, 2, 12, 2.76, 2.85, 16.3], ["Al", "bulk", null, 12, 2.82, 2.82, 15.9]]}, "r²SCAN_other_forms": [{"repeat_in_coincidence_cells": 1, "boundary_energy_J_m2": 0.638, "excess_volume_A3_per_A2": 0.4}, {"repeat_in_coincidence_cells": 1, "boundary_energy_J_m2": 0.649, "excess_volume_A3_per_A2": 0.46}], "r²SCAN_structure": {"about": "The relaxed bicrystal, in Cartesian Å. One boundary lies at z = 14.33, and the other at about 0.", "cell": [[4.892, 0.0, 0.0], [0.0, 8.932, 0.0], [0.0, 0.0, 28.663]], "atoms": ["Al 2.57 5.45 0.00", "Al 4.13 8.82 0.00", "Al 3.28 2.62 0.00", "Al 1.65 7.99 1.25", "Al 0.86 1.79 1.34", "Al 0.09 4.51 1.41", "Al 4.06 7.03 2.07", "Al 3.29 0.93 2.42", "Al 2.52 3.63 2.59", "Al 1.61 6.16 3.16", "Al 0.80 0.03 3.59", "Al 0.03 2.73 3.82", "Al 4.07 5.32 4.23", "Al 3.26 8.03 4.60", "Al 2.46 1.81 4.95", "Al 1.64 4.44 5.33", "Al 0.82 7.13 5.70", "Al 4.89 0.91 6.08", "Al 4.08 3.57 6.44", "Al 3.26 6.25 6.79", "Al 2.45 0.00 7.17", "Al 1.63 2.68 7.55", "Al 0.81 5.36 7.89", "Al 0.00 8.03 8.25", "Al 4.07 1.81 8.63", "Al 3.25 4.50 9.00", "Al 2.43 7.12 9.38", "Al 1.63 0.90 9.74", "Al 0.82 3.61 10.10", "Al 4.86 6.20 10.51", "Al 4.10 8.90 10.74", "Al 3.28 2.77 11.17", "Al 2.37 5.30 11.74", "Al 1.60 8.00 11.91", "Al 0.83 1.90 12.26", "Al 4.80 4.43 12.93", "Al 4.04 7.14 12.99", "Al 3.25 0.94 13.08", "Al 2.32 3.48 14.33", "Al 0.77 0.11 14.33", "Al 1.61 6.31 14.33", "Al 3.25 0.94 15.59", "Al 4.04 7.14 15.67", "Al 4.80 4.43 15.74", "Al 0.83 1.90 16.40", "Al 1.60 8.00 16.76", "Al 2.37 5.30 16.92", "Al 3.28 2.77 17.50", "Al 4.10 8.90 17.92", "Al 4.86 6.20 18.15", "Al 0.82 3.61 18.56", "Al 1.63 0.90 18.93", "Al 2.43 7.12 19.28", "Al 3.25 4.50 19.67", "Al 4.07 1.81 20.03", "Al 0.00 8.03 20.41", "Al 0.81 5.36 20.77", "Al 1.63 2.68 21.12", "Al 2.45 0.00 21.50", "Al 3.26 6.25 21.88", "Al 4.08 3.57 22.22", "Al 4.89 0.91 22.58", "Al 0.82 7.13 22.96", "Al 1.64 4.44 23.33", "Al 2.46 1.81 23.72", "Al 3.26 8.03 24.07", "Al 4.07 5.32 24.43", "Al 0.03 2.73 24.84", "Al 0.80 0.03 25.07", "Al 1.61 6.16 25.50", "Al 2.52 3.63 26.08", "Al 3.29 0.93 26.24", "Al 4.06 7.03 26.59", "Al 0.09 4.51 27.26", "Al 0.86 1.79 27.32", "Al 1.65 7.99 27.41"]}, "run_times": ["search for the boundary's low forms, on the learned potential NEP89 (in LAMMPS) and the learned potential PET-MAD, 2 runs: 296 to 364 s each on 16 vCPUs (AMD EPYC).", "r²SCAN relaxation of the bulk, in our DFT code (1 atoms): 8 s on 16 vCPUs (AMD EPYC).", "r²SCAN relaxation of one form of the boundary, with single points of it and of the perfect crystal, in our DFT code, 3 runs (76 atoms): 63 to 179 s each on 16 vCPUs (AMD EPYC, Intel Xeon).", "r²SCAN relaxation of one form of the boundary, with single points of it and of the perfect crystal, in our DFT code, 2 runs (150 atoms): 151 to 215 s each on 32 vCPUs (AMD EPYC).", "r²SCAN single points of the bicrystal and the perfect crystal, in our DFT code, 3 runs (76 atoms): 104 to 293 s each on 16 vCPUs (AMD EPYC, Intel Xeon).", "search for the weakest cut, on the learned potential PET-MAD (76 atoms): 79 s on 16 vCPUs (Intel Xeon).", "r²SCAN relaxation and single point of the cleaved cell, in our DFT code, 2 runs (76 atoms): 205 to 211 s each on 16 vCPUs (AMD EPYC, Intel Xeon).", "PBEsol relaxation of the bulk, in our DFT code (1 atoms): 8 s on 16 vCPUs (AMD EPYC).", "PBEsol single points of the bicrystal and the perfect crystal, in our DFT code (76 atoms): 68 s on 16 vCPUs (AMD EPYC).", "PBEsol single point of the cleaved cell, in our DFT code (76 atoms): 105 s on 16 vCPUs (AMD EPYC).", "RPBE relaxation of the bulk, in our DFT code (1 atoms): 9 s on 16 vCPUs (AMD EPYC).", "RPBE single points of the bicrystal and the perfect crystal, in our DFT code (76 atoms): 104 s on 16 vCPUs (Intel Xeon).", "RPBE single point of the cleaved cell, in our DFT code (76 atoms): 168 s on 16 vCPUs (Intel Xeon)."]}